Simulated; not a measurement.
{"property": "binding energies and charge levels of a defect pair", "host": "monoclinic HfO₂", "formula": "HfO2", "space_group": "P2_1/c", "defect": "Nb on a site of Hf next to an interstitial H", "symbol": "Nb_Hf–H_i", "method": "The defects' values and the gaps are calculated by DFT, and not measured. The main ones are the hybrid HSE06's, with PBE0's and r²SCAN's beside them where those were obtained. The program is the DFT code, a plane-wave PAW code, at 420 eV, with one mean-value k-point in each supercell. In every functional the cell is held at r²SCAN's lattice, and the host's sites and the distances between them are r²SCAN's. At each charge r²SCAN relaxed many starts in the small cell (sites, bonds made or broken, spins and random moves), and the best of those in the main cell. HSE06 then relaxed the best few at the charges that might be stable, with further starts where a carrier might settle on one atom. PBE0, whose gap is wider, relaxed HSE06's lowest states again. Charged cells have Kumagai and Oba's correction (Phys. Rev. B 89, 195205), by our own code, with the static permittivity. Band edges are the perfect crystal's in the same functional, a hybrid's from a coarse mesh plus r²SCAN's change to a fine one, and they aren't shifted to the measured gap. As a check of the size, r²SCAN's lowest structures were relaxed again in the large cell. There is no spin–orbit coupling, dispersion term or vibrational energy. Each run's spin is collinear and fixed. Open shells with no net spin were tried only on dangling bonds in a covalent crystal, or where some moments had turned over by themselves. Holes on separate anions were mostly tried only with parallel spins, so their net spin is undecided.", "known_error": "Against 60 measured levels of pairs, most of them in Si and none a deep one in an oxide, this method's HSE06 missed by 0.09 eV on average and by at most 0.42, so close levels or spins may be in the wrong order, and 14 of the 60 came out metastable or at or beyond a band's edge. Against 18 measured binding energies HSE06 missed by 0.21 eV on average and by at most 0.74, nearly always binding too strongly. Other functionals' values weren't checked against measurements. Levels in wide-gap oxides and nitrides are probably less sure, since they move with the share of exact exchange. The large cell moved about 95% of r²SCAN's levels and bindings by 0.09 eV or less, though it tends to move a layered host's further. Searching 61 defects again, with three times the random moves, found a lower state in HSE06 for 5 of them, by 0.2 to 0.5 eV, and at 7 of 183 stable charges.", "definitions": "The two parts are nearest neighbours of their kinds of site, and an interstitial lies beside its partner or on an atom beside it. A binding energy is the separate parts' energy less the pair's, so it's positive where they attract. At a fixed charge the parts share it in the cheapest way that their counted states allow, which may leave a hole (h⁺) or an electron (e⁻) to the crystal. At a given Fermi level each has its own stable charge, and electrons come and go at that level. A neutral defect is the lowest of its neutral state and its charged ones with their carriers given to the crystal, at the band's edge or self-trapped. Each charge has the lowest sites, shape and spin that were found for it, so a level may join states on unlike sites. Levels are thermodynamic. Stable charges, structures and unlabelled values are HSE06's. A level at or just beyond an edge is of a localised state, and may lie inside the real gap, above all where HSE06's is too narrow. Another functional's values are for the same charges, from its own valence band, and may lie outside its own gap. They're left out where no such state was obtained in it, or its lowest isn't counted. A state isn't counted if a carrier has over 30% of its weight spread on the far half of the atoms, so shallow, hydrogen-like levels are missing, and such a donor or acceptor shows as charged across the gap. Nor is one in which the host breaks down at an extreme charge, by joining its anions with more holes than the parts bring or by further atoms leaving their sites, though most that have a milder charge's shape do count, as do most pairs with v_O at +2. Such states weren't searched in full. A state's energy is its cell's less the perfect cell's, with its electrons exchanged at the valence band's top and no reservoir for its atoms. Its nearest atoms are in Å from its middle. An atom's moment is the spin in its share of the cell, which can be a neighbour's dangling bond's. A small v is a vacancy.", "band_gap_eV": {"HSE06": 5.69, "PBE0": 6.45, "r2SCAN": 4.59}, "binding_energies": {"at_fixed_charge": [{"reaction": "Nb_Hf(+1) + H_i(+1) → Nb_Hf–H_i(+2)", "binding_eV": {"HSE06": -0.15, "PBE0": -0.15, "r2SCAN": -0.14, "r2SCAN_in_the_large_cell": -0.14}}, {"reaction": "Nb_Hf(0) + H_i(+1) → Nb_Hf–H_i(+1)", "binding_eV": {"HSE06": 0.08, "PBE0": 0.08, "r2SCAN": 0.07, "r2SCAN_in_the_large_cell": 0.08}}, {"reaction": "Nb_Hf(+1) + H_i(-1) → Nb_Hf–H_i(0)", "binding_eV": {"HSE06": 0.87, "PBE0": 0.88, "r2SCAN": 0.83, "r2SCAN_in_the_large_cell": 0.83}}, {"reaction": "Nb_Hf(0) + H_i(-1) → Nb_Hf–H_i(-1)", "binding_eV": {"HSE06": 0.36, "PBE0": 0.36, "r2SCAN": 0.38, "r2SCAN_in_the_large_cell": 0.38}}, {"reaction": "Nb_Hf(-1) + H_i(-1) → Nb_Hf–H_i(-2)", "binding_eV": {"HSE06": -0.12, "PBE0": -0.12, "r2SCAN": -0.12, "r2SCAN_in_the_large_cell": -0.13}}], "by_fermi_level_in_HSE06": [{"fermi_level": "the host's own trapped hole's", "reaction": "Nb_Hf(+1) + H_i(+1) → Nb_Hf–H_i(+2)", "binding_eV": {"HSE06": -0.15}}, {"fermi_level": "mid-gap", "reaction": "Nb_Hf(+1) + H_i(+1) → Nb_Hf–H_i(+2)", "binding_eV": {"HSE06": -0.15}}, {"fermi_level": "the conduction band's bottom", "reaction": "Nb_Hf(-1) + H_i(-1) → Nb_Hf–H_i(-2)", "binding_eV": {"HSE06": -0.12}}], "between_neutral_defects_in_HSE06": {"binding_eV": {"HSE06": 1.96}, "with_their_carriers_in_the_crystal": []}}, "stable_charges_in_HSE06": [2, 1, 0, -1, -2], "charge_transition_levels": [{"transition": "(+2/+1)", "above_valence_band_eV": {"HSE06": 3.52, "PBE0": 3.9, "r2SCAN": 2.93, "r2SCAN_in_the_large_cell": 2.93}, "below_conduction_band_in_HSE06_eV": 2.16}, {"transition": "(+1/0)", "above_valence_band_eV": {"HSE06": 3.56, "PBE0": 3.95, "r2SCAN": 2.59, "r2SCAN_in_the_large_cell": 2.58}, "below_conduction_band_in_HSE06_eV": 2.13}, {"transition": "(0/-1)", "above_valence_band_eV": {"HSE06": 4.26, "PBE0": 4.65, "r2SCAN": 3.6, "r2SCAN_in_the_large_cell": 3.6}, "below_conduction_band_in_HSE06_eV": 1.42}, {"transition": "(-1/-2)", "above_valence_band_eV": {"HSE06": 5.0, "PBE0": 5.39, "r2SCAN": 4.27, "r2SCAN_in_the_large_cell": 4.27}, "below_conduction_band_in_HSE06_eV": 0.69}], "parts_alone": {"Nb_Hf": {"stable_charges_in_HSE06": [1, 0, -1], "charge_transition_levels": [{"transition": "(+1/0)", "above_valence_band_eV": {"HSE06": 3.75, "PBE0": 4.13, "r2SCAN": 3.15, "r2SCAN_in_the_large_cell": 3.15}, "below_conduction_band_in_HSE06_eV": 1.94}, {"transition": "(0/-1)", "above_valence_band_eV": {"HSE06": 4.51, "PBE0": 4.9, "r2SCAN": 3.76, "r2SCAN_in_the_large_cell": 3.76}, "below_conduction_band_in_HSE06_eV": 1.17}]}, "H_i": {"stable_charges_in_HSE06": [1, -1], "charge_transition_levels": [{"transition": "(+1/-1)", "above_valence_band_eV": {"HSE06": 4.05, "PBE0": 4.44, "r2SCAN": 3.25, "r2SCAN_in_the_large_cell": 3.24}, "below_conduction_band_in_HSE06_eV": 1.63}], "levels_of_metastable_charges_between": [{"transition": "(+1/0)", "above_valence_band_eV": {"HSE06": 5.44, "r2SCAN": 4.51}, "below_conduction_band_in_HSE06_eV": 0.25}, {"transition": "(0/-1)", "above_valence_band_eV": {"HSE06": 2.67, "r2SCAN": 1.98}, "below_conduction_band_in_HSE06_eV": 3.02}]}}, "states": [{"method": "HSE06", "charge": 2, "stable_for_fermi_levels_eV": [0.0, 3.52], "net_spin_μB": 0, "structure": "One H lies between the sites, with 1 O at 0.97 Å. One Nb lies on a 7-fold site of Hf, with 7 O at 1.92 to 2.22 Å. Those two atoms are 2.97 Å apart.", "energy_eV": {"HSE06": 11148.518}, "of_which_Kumagai_Oba_correction_eV": 0.245, "nearest_atoms": ["H -0.58 -0.15 1.36", "Nb 0.58 0.15 -1.36", "O -0.95 0.62 1.82", "O -0.53 1.56 -0.68", "O -1.55 -1.76 0.98", "O -1.03 -0.93 -1.60", "O -0.12 0.74 -3.19", "O 1.18 -1.26 0.00", "O 2.10 1.20 -2.27", "O 1.71 1.15 0.26", "O 1.64 -1.40 -2.54", "O 0.79 -1.42 2.65", "Hf -2.90 -0.36 1.71", "Hf -0.26 0.07 3.93", "Hf 0.24 2.38 1.25", "O -2.01 -0.96 3.57", "O 1.23 1.25 2.89", "Hf 0.14 -2.93 1.27"], "next_state_found": {"method": "HSE06", "higher_by_eV": {"HSE06": 0.04}, "net_spin_μB": 0, "structure": "One H lies between the sites, with 1 O at 0.97 Å. One Nb lies on a 7-fold site of Hf, with 7 O at 1.90 to 2.26 Å. Those two atoms are 2.86 Å apart."}}, {"method": "HSE06", "charge": 1, "stable_for_fermi_levels_eV": [3.52, 3.56], "net_spin_μB": 1, "structure": "One Nb lies on a 7-fold site of Hf, with 7 O at 2.05 to 2.19 Å and 1 H at 2.33 Å. One H lies between the sites, with 1 O at 0.98 Å. Those two atoms are 2.33 Å apart. Its largest moments, in μB, are 0.75 on Nb.", "energy_eV": {"HSE06": 11152.041}, "of_which_Kumagai_Oba_correction_eV": 0.032, "nearest_atoms": ["Nb 1.15 0.10 -0.18", "H -1.15 -0.10 0.18", "O -0.76 -0.87 -0.27", "O -0.16 1.49 0.56", "O 0.33 0.65 -1.99", "O 2.64 1.18 -1.17", "O 1.66 -1.38 1.24", "O 2.16 1.08 1.44", "O 2.10 -1.48 -1.36", "O -2.50 1.15 -1.13", "O -2.95 1.06 1.47", "Hf -1.46 -0.36 -2.39", "Hf -1.95 -2.64 0.32", "O -1.17 -1.92 2.18", "O -2.94 -1.52 -1.35", "Hf -1.87 2.65 0.28", "O -3.46 -1.44 1.26", "Hf -4.11 0.04 -0.16"], "next_state_found": {"method": "HSE06", "higher_by_eV": {"HSE06": 0.04}, "net_spin_μB": 1, "structure": "One Nb lies on a 7-fold site of Hf, with 7 O at 2.00 to 2.26 Å. One H lies between the sites, with 1 O at 0.97 Å. Those two atoms are 2.95 Å apart. Its largest moments, in μB, are 0.76 on Nb."}}, {"method": "HSE06", "charge": 0, "stable_for_fermi_levels_eV": [3.56, 4.26], "net_spin_μB": 0, "structure": "One Nb lies on a 7-fold site of Hf, with 1 H at 1.69 Å and 7 O at 1.96 to 2.28 Å. One H lies between the sites, with 1 Nb at 1.69 Å, 6 O at 2.09 to 2.39 Å and 1 Hf at 2.49 Å. Those two atoms are 1.69 Å apart.", "energy_eV": {"HSE06": 11155.6}, "of_which_Kumagai_Oba_correction_eV": 0, "nearest_atoms": ["Nb 0.38 0.06 -0.75", "H -0.38 -0.06 0.75", "O -1.23 -1.01 -1.09", "O -0.62 1.75 -0.29", "O 1.17 -1.44 0.53", "O -0.30 0.70 -2.66", "O -1.25 0.81 2.57", "O 1.99 1.16 -1.77", "O 1.61 1.10 0.78", "O 1.51 -1.47 -2.02", "O -1.72 -1.88 1.51", "Hf 0.01 2.20 1.74", "Hf -2.89 -0.36 2.23", "O 0.66 -1.47 3.16"], "next_state_found": {"method": "HSE06", "higher_by_eV": {"HSE06": 0.25}, "net_spin_μB": 0, "structure": "One H lies between the sites, with 1 Nb at 1.74 Å, 5 O at 2.04 to 2.13 Å and 1 Hf at 2.14 Å. One Nb lies on a 7-fold site of Hf, with 1 H at 1.74 Å and 7 O at 2.02 to 2.21 Å. Those two atoms are 1.74 Å apart."}}, {"method": "HSE06", "charge": -1, "stable_for_fermi_levels_eV": [4.26, 5.0], "net_spin_μB": 1, "structure": "One Nb lies on a 7-fold site of Hf, with 1 H at 1.76 Å and 7 O at 2.08 to 2.31 Å. One H lies between the sites, with 1 Nb at 1.76 Å, 6 O at 2.13 to 2.50 Å and 1 Hf at 2.26 Å. Those two atoms are 1.76 Å apart. Its largest moments, in μB, are 0.78 on Nb.", "energy_eV": {"HSE06": 11159.861}, "of_which_Kumagai_Oba_correction_eV": 0.153, "nearest_atoms": ["Nb 0.36 0.01 -0.80", "H -0.36 -0.01 0.80", "O -1.36 -1.09 -1.16", "O -0.71 1.75 -0.34", "O 1.10 -1.55 0.52", "O -0.34 0.62 -2.74", "O -1.38 0.79 2.57", "O 1.63 1.08 0.72", "O 1.98 1.13 -1.89", "Hf -0.09 2.08 1.63", "O 1.46 -1.57 -2.09", "O -1.80 -1.95 1.46", "Hf 2.16 -0.44 2.13", "O 0.57 -1.53 3.12", "Hf -2.96 -0.43 2.17"], "next_state_found": {"method": "HSE06", "higher_by_eV": {"HSE06": 0.1}, "net_spin_μB": 1, "structure": "One Nb lies on a 7-fold site of Hf, with 1 H at 1.83 Å and 7 O at 2.07 to 2.34 Å. One H lies between the sites, with 1 Nb at 1.83 Å, 4 O at 2.07 to 2.23 Å and 1 Hf at 2.09 Å. Those two atoms are 1.83 Å apart. Its largest moments, in μB, are 0.78 on Nb."}}, {"method": "HSE06", "charge": -2, "stable_for_fermi_levels_eV": [5.0, 5.69], "net_spin_μB": 2, "structure": "One Nb lies on a 7-fold site of Hf, with 7 O at 2.08 to 2.29 Å. One H lies between the sites, with 2 Hf at 1.98 to 1.99 Å and 4 O at 2.17 to 2.24 Å. Those two atoms are 3.08 Å apart. Its largest moments, in μB, are 1.47 on Nb.", "energy_eV": {"HSE06": 11164.862}, "of_which_Kumagai_Oba_correction_eV": 0.458, "nearest_atoms": ["Nb 1.42 0.25 -0.54", "H -1.42 -0.25 0.54", "Hf -1.95 -0.16 2.45", "Hf -1.48 -2.17 0.02", "O -0.13 -1.06 -1.01", "O 0.62 0.98 -2.39", "O 0.18 1.82 0.24", "O -3.30 -1.26 0.97", "O -2.70 1.40 1.17", "O 3.01 1.43 -1.53", "O 2.01 -1.25 0.98", "O -0.87 -1.85 2.01", "O 2.52 -1.31 -1.72", "O 2.54 1.34 1.14", "Hf -3.71 0.27 -0.45", "O -2.16 1.39 -1.46", "O -2.65 -1.23 -1.67", "O -0.24 0.91 2.82"], "next_state_found": {"method": "HSE06", "higher_by_eV": {"HSE06": 0.03}, "net_spin_μB": 2, "structure": "One H lies between the sites, with 2 Hf at 1.98 to 2.03 Å and 4 O at 2.14 to 2.27 Å. One Nb lies on a 7-fold site of Hf, with 7 O at 2.09 to 2.29 Å. Those two atoms are 3.93 Å apart. Its largest moments, in μB, are 1.46 on Nb."}}, {"method": "HSE06", "charge": -3, "stable_for_fermi_levels_eV": null, "net_spin_μB": 1, "structure": "One Nb lies 0.55 Å from a 7-fold site of Hf, with 1 H at 1.83 Å, 6 O at 2.10 to 2.75 Å and 1 Hf at 2.69 Å. One H lies between the sites, with 1 Nb at 1.83 Å, 1 Hf at 1.94 Å and 2 O at 2.14 to 2.25 Å. Those two atoms are 1.83 Å apart. Of the host's other atoms, these have drawn together: Hf–O from 3.75 to 2.82 Å. Its largest moments, in μB, are 0.65 on Nb.", "energy_eV": {"HSE06": 11170.67}, "of_which_Kumagai_Oba_correction_eV": 0.965}, {"method": "HSE06", "charge": -4, "stable_for_fermi_levels_eV": null, "net_spin_μB": 0, "structure": "One Nb lies 0.62 Å from a 7-fold site of Hf, with 1 H at 1.81 Å, 5 O at 2.13 to 2.33 Å and 1 Hf at 2.59 Å. One H lies between the sites, with 1 Nb at 1.81 Å, 1 Hf at 1.91 Å and 1 O at 2.16 Å. Those two atoms are 1.81 Å apart. Of the host's other atoms, these have drawn together: Hf–O from 3.75 to 2.72 Å.", "energy_eV": {"HSE06": 11176.62}, "of_which_Kumagai_Oba_correction_eV": 1.638}, {"method": "HSE06", "charge": -5, "stable_for_fermi_levels_eV": null, "net_spin_μB": 1, "structure": "One H lies between the sites, with 2 Hf at 2.00 to 2.02 Å and 4 O at 2.17 to 2.27 Å. One Nb lies 0.56 Å from a 7-fold site of Hf, with 6 O at 2.08 to 2.66 Å and 1 Hf at 2.66 Å. Those two atoms are 3.25 Å apart. Of the host's other atoms, these have drawn together: O–Hf from 3.73 to 2.82 Å. Its largest moments, in μB, are 0.69 on Nb.", "energy_eV": {"HSE06": 11183.033}, "of_which_Kumagai_Oba_correction_eV": 2.276}, {"method": "HSE06", "charge": -6, "stable_for_fermi_levels_eV": null, "net_spin_μB": 0, "structure": "One H lies between the sites, with 2 Hf at 1.98 to 1.99 Å and 4 O at 2.15 to 2.26 Å. One Nb lies 0.65 Å from a 7-fold site of Hf, with 5 O at 2.13 to 2.34 Å and 2 Hf at 2.67 to 2.78 Å. Those two atoms are 3.40 Å apart. Of the host's other atoms, these have drawn together: O–Hf from 3.73 to 2.79 Å.", "energy_eV": {"HSE06": 11189.316}, "of_which_Kumagai_Oba_correction_eV": 3.211}], "search": {"charges_tried": [-6, -5, -4, -3, -2, -1, 0, 1, 2, 3], "r2SCAN_relaxations_in_the_small_cell": 632, "r2SCAN_relaxations_in_the_main_cell": 73, "HSE06_relaxations": 42}, "host_crystal": {"lattice": "relaxed in r²SCAN", "primitive_cell_Å": ["5.1140 0.0000 -0.0063", "0.0000 5.1815 0.0000", "-0.8642 0.0000 5.2243"], "atoms_Å": ["Hf 0.8923 0.2168 1.5230", "Hf 3.3574 4.9648 3.6950", "Hf 3.7896 2.8075 1.0828", "Hf 0.4602 2.3740 4.1351", "O -0.1845 3.8465 2.7241", "O 4.4343 1.3350 2.4938", "O 4.0022 1.2557 5.1060", "O 0.2476 3.9258 0.1120", "O 1.6318 0.8613 3.4243", "O 2.6180 4.3202 1.7937", "O 2.1859 3.4521 4.4058", "O 2.0639 1.7294 0.8121"], "static_permittivity_in_r2SCAN_xx_yy_zz": [19.8, 18.3, 15.0], "supercells": {"small": {"atoms": 96, "nearest_image_Å": 10.6}, "main": {"atoms": 144, "nearest_image_Å": 12.4, "matrix": [[-1, 2, -1], [1, 2, 1], [2, -1, -1]], "k_point": [0.23, -0.23, -0.208]}, "large": {"atoms": 288, "nearest_image_Å": 15.9}}}, "notes_on_the_results": {"notes_with_values_in_HSE06_unless_they_name_another_method": ["In HSE06 the host traps a hole by itself, 0.10 eV from the band's edge, so a further one that a defect holds no more than 0.05 eV deeper isn't counted."]}, "run_times": ["search of many r²SCAN relaxations, four at a time, in the small cell, 14 runs (96 to 97 atoms): 1,772 to 6,353 s each on 16 vCPUs (AMD EPYC).", "r²SCAN relaxation, in the main cell, 74 runs: 79 to 521 s each on 8 vCPUs (AMD EPYC, Intel Xeon).", "HSE06 band edges, in the primitive cell (12 atoms): 17 s on 32 vCPUs (AMD EPYC).", "r²SCAN band edges, in the primitive cell, 2 runs (12 atoms): 8 to 42 s each on 32 vCPUs (AMD EPYC).", "HSE06 relaxation, in the main cell, 43 runs: 7 to 33 s each on one H100.", "r²SCAN relaxation, in the large cell: 94 s on 32 vCPUs (AMD EPYC).", "r²SCAN relaxation, in the large cell, 6 runs: 6 to 16 s each on one H100.", "PBE0 relaxation, in the main cell, 7 runs: 6 to 12 s each on one H100.", "PBE0 band edges, in the primitive cell (12 atoms): 15 s on 32 vCPUs (AMD EPYC)."]}